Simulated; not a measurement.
{"defect": "interstitial Ga", "place": "4.7 Å into the amorphous Al₂O₃ from interface 1, amorphous InGaZn₄O₇ under amorphous Al₂O₃", "stack": "amorphous Al₂O₃ on amorphous InGaZn₄O₇", "series": ["interstitial Ga in a stack of amorphous Al₂O₃ on amorphous InGaZn₄O₇, by its depth at interface 1, amorphous InGaZn₄O₇ under amorphous Al₂O₃"], "model": "The clean cell has 273 atoms and is 11.0 × 11.0 Å in the plane. It repeats 14 Å of amorphous InGaZn₄O₇ and 11 Å of amorphous Al₂O₃, with no vacuum. The periodic stack has 14 Å of amorphous InGaZn₄O₇ and 11 Å of amorphous Al₂O₃, with two abrupt interfaces and no hydrogen. Both glasses were melted and quenched together, with walls to keep their cations from mixing, on the learned potential NEP89, and then annealed on the learned potential PET-MAD, while a restraint kept the layers from polarising along the normal. This one was chosen from 10 that r²SCAN relaxed, by their energies, gaps, built-in fields and odd coordinations. r²SCAN aged it by keeping whichever of 490 local disturbances lowered it, and relaxed its atoms and its period at a fixed area. The disorder of so small a cell leaves a built-in field of about 0.6 V/nm in the amorphous Al₂O₃, in r²SCAN. It is one model of many possible local structures.", "method": "Plane-wave PAW DFT in our DFT code, with waves that fade out about a cutoff of 510 eV and end at 561, the one k-point (¼, ¼, ¼) and 0.01 eV of Gaussian smearing. The meta-GGA r²SCAN and the screened hybrid HSE06 each relaxed all the atoms, at a fixed lattice. The learned potential PET-MAD, which knows no charge, relaxed 72 starts near this site and proposed 32 forms. Rough neutral single points, and then the relaxed states' orbitals, suggested which charges could be stable with the Fermi level between about -0.2 and 4.1 eV on HSE06's scale below. No charge past ±4 was tried, nor past ±2 in a cell that differs from the clean one only by an O atom or an added H. r²SCAN relaxed the likeliest forms, and some that were built by rule, with the charge +3, +2, +1 or 0. In each charge that it held, it also relaxed any new form among the lowest two that another learned potential found from those forms and 32 or more distortions. That search had two rounds, whose starts and forms are counted together, repeats included. The second had more and other distortions, and handed up to twice as many forms to r²SCAN. In the end, in the model of the images, one Gaussian and its dipole were replaced, unless that gave a lower energy, by three Gaussian charges of either sign, at the defect's centre and 4 Å above and below it, which add up to its own and are fitted to the far atoms' potential. The forms were then ranked again. HSE06 relaxed the lowest of them and further starts, with the charge +3, +2 or +1. Each charge's lowest state was then solved again, in every functional, with a free spin and a search for lower electronic states. A charge counts only if it stays at the defect. Its periodic images are removed by this study's own solution of Komsa and Pasquarello's model, with a Gaussian charge and a fitted dipole between layers of calculated permittivity, lined up at the far atoms. As a check, HSE06 relaxed each state again in a cell of twice the area, without that search. A layer's band edges are calculated apart, in the same functional on a k-mesh, and lined up by the potential at its inner atoms. They are the bulk material's, and lack a thin layer's confinement, though a monolayer's are those of the lone sheet. A crystal's have r²SCAN's shift from spin–orbit coupling, which nothing else has, and a glass's lie in the tails of its bands. No energy has vibrations or temperature.", "known_errors": "Against 10 measured levels of dangling bonds at Si and SiC under SiO₂, HSE06 was 0.58 eV off on average (28% of the gap). That failed our check, as it did no better between like cases than predicting no change. On Si its +1/0 levels were on average 0.31 eV too low (28%), and its 0/−1 levels 0.13 eV too high (12%). On SiC those of a C adatom over a second-layer C, which may not be the measured centre, were 2.01 eV too high (62%). Against 46 measured levels of main-group defects in bulk crystals, placed in the middle of such stacks' channels, HSE06 gave a value for 43, and was 0.13 eV off on average (7% of the gap). That missed our marks, but beat predicting no change between like cases. Against 24 measured levels of transition metals placed likewise, HSE06 was 0.18 eV off on average (13% of the gap). That passed our check. Against 9 measured levels in insulators, which are less surely assigned, HSE06 gave a value for 7, and was 0.54 eV off on average (8% of the insulator's calculated gap), mostly too low. That missed our marks, but beat predicting no change between like cases. Against 36 measured valence offsets at insulators, HSE06 was 0.73 eV off on average (36% of their size), mostly too low. That missed our marks, but beat predicting no change between like cases. HSE06's isotropic hyperfine couplings were a median of 22% from 9 measured ones. That missed our marks, but beat predicting no change between like cases. A 4×4 k-mesh moved r²SCAN's formation energies of seven defects by up to 0.03 eV (about 1%) in a stack on Si that is 12 Å wide, and a Si vacancy's by 0.18 eV (about 5%) in one of 11 Å. The search for forms had one round unless the method says two, and it can miss a lower one, above all in a glass. After one round, a harder search put some charge over 0.1 eV lower in r²SCAN in 18 of 70 random defects, by 0.55 eV on average (19% of those formation energies) and up to 1.3. After two, a third round did so in 8 of 50 others, by 0.47 eV on average (23% of those formation energies) and up to 1.0. A state with fewer than two unpaired electrons had our DFT code's light search for lower electronic states, and its standard one lowered none of 180 such states. In 139 defects, VASP's r²SCAN levels on the same structures differed by 0.02 eV on average (0.8% of the first layer's HSE06 gap).", "notes": ["The defect may have further levels in its own layer's wider gap, since a charge whose orbital lies in the bands of amorphous InGaZn₄O₇ can't be kept on it here.", "At a level outside the gap of amorphous InGaZn₄O₇, one of the two charges would in time give its carrier to those bands. It stays at the defect here, since this thin cell's gap is wider or its own atoms hold it."], "conventions": "Edges, levels and orbitals count from each functional's own valence edge of amorphous InGaZn₄O₇, where that layer comes nearest to the defect. A formation energy has the Fermi level there, and exchanges atoms with α-Ga. A solid element has its r²SCAN structure, a dense k-mesh, and no spin unless it's Cr, Mn, Fe, Co or Ni. A hybrid's energy for a metal is a doubtful zero, as the program often warned there of an unstable state, and its search lowered Co and Ni by 0.1 to 0.3 eV an atom. Atoms keep their numbers in the clean stack. The near atoms' places count from the defect's centre, with z across the layers. Each is at its periodic image nearest that, so a bond may cross the cell's edge. An IAO charge is an atom's charge in our DFT code's intrinsic atomic orbitals. A distortion includes any shift of whole layers against each other, which so small a cell can exaggerate.", "band_edges_eV": {"HSE06": {"amorphous InGaZn₄O₇": {"valence": 0.0, "conduction": 2.47}, "amorphous Al₂O₃": {"valence": -0.12, "conduction": 5.32}}, "HISS": {"amorphous InGaZn₄O₇": {"valence": 0.0, "conduction": 3.4}, "amorphous Al₂O₃": {"valence": -0.21, "conduction": 6.3}}, "TASK": {"amorphous InGaZn₄O₇": {"valence": 0.0, "conduction": 2.25}, "amorphous Al₂O₃": {"valence": -0.27, "conduction": 5.85}}, "r²SCAN": {"amorphous InGaZn₄O₇": {"valence": 0.0, "conduction": 1.32}, "amorphous Al₂O₃": {"valence": -0.15, "conduction": 4.23}}}, "lowest held charges as the Fermi level rises through the gap of amorphous InGaZn₄O₇": {"HSE06": ["+3"], "HISS": ["+3", "+1"], "TASK": ["+3", "+1"], "r²SCAN": ["+3"]}, "charge_transition_levels": [{"charges": "+3/+2", "eV": {"HSE06": 3.31, "HISS": 4.13, "TASK": 2.13, "r²SCAN": 2.25}, "against amorphous InGaZn₄O₇": {"over the conduction edge": ["HSE06", "HISS", "r²SCAN"], "in the gap": ["TASK"]}, "in_HSE06": {"both_charges_can_be_the_lowest": false, "mass_weighted_distortion_angstrom_root_u": 21.5, "note": "The two charges differ in their bonds, so the distortion and any relaxation energy include that rebonding, which may have a barrier.", "from the edges of amorphous InGaZn₄O₇, eV": {"over_valence": 3.31, "under_conduction": -0.84}, "from the edges of amorphous Al₂O₃, eV": {"over_valence": 3.43, "under_conduction": 2.01}, "at the fixed atoms of charge +2": {"vertical_level_eV": 0.17, "relaxation_energy_eV": 3.13}, "eV in a cell of twice the area": 3.34}}, {"charges": "+3/+1", "eV": {"HSE06": 2.66, "HISS": 3.39, "TASK": 1.75, "r²SCAN": 1.71}, "against amorphous InGaZn₄O₇": {"over the conduction edge": ["HSE06", "r²SCAN"], "in the gap": ["HISS", "TASK"]}, "in_HSE06": {"both_charges_can_be_the_lowest": true, "mass_weighted_distortion_angstrom_root_u": 20.9, "note": "The two charges differ in their bonds, so the distortion and any relaxation energy include that rebonding, which may have a barrier.", "from the edges of amorphous InGaZn₄O₇, eV": {"over_valence": 2.66, "under_conduction": -0.19}, "from the edges of amorphous Al₂O₃, eV": {"over_valence": 2.78, "under_conduction": 2.66}, "eV in a cell of twice the area": 2.65}}, {"charges": "+2/+1", "eV": {"HSE06": 2.02, "HISS": 2.64, "TASK": 1.38, "r²SCAN": 1.18}, "against amorphous InGaZn₄O₇": {"in the gap": ["HSE06", "HISS", "TASK", "r²SCAN"]}, "in_HSE06": {"both_charges_can_be_the_lowest": false, "mass_weighted_distortion_angstrom_root_u": 4.1, "note": "The two charges differ in their bonds, so the distortion and any relaxation energy include that rebonding, which may have a barrier.", "from the edges of amorphous InGaZn₄O₇, eV": {"over_valence": 2.02, "under_conduction": 0.46}, "from the edges of amorphous Al₂O₃, eV": {"over_valence": 2.13, "under_conduction": 3.3}, "at the fixed atoms of charge +1": {"vertical_level_eV": 0.41, "relaxation_energy_eV": 1.61}, "eV in a cell of twice the area": 1.96}}], "U = E(q+1) + E(q−1) − 2E(q), in eV, by q": {"+2": {"HSE06": -1.29, "HISS": -1.49, "TASK": -0.76, "r²SCAN": -1.08}}, "charge_states": [{"charge": "+3", "formation_energy_eV": {"HSE06": -6.91, "HISS": -8.8, "r²SCAN": -4.27}, "in_HSE06": {"net_spin_moment_mu_B": 0, "atoms": [{"atom": "Ga274", "bonds_angstrom": {"O207": 1.902, "O261": 1.952, "O101": 1.956, "O216": 1.976, "O256": 1.995}, "iao_charge": 1.16}, {"atom": "Ga3", "bonds_angstrom": {"O259": 1.833, "O102": 1.849, "O88": 1.887, "O140": 1.905}, "bond_angles_degrees": [86.2, 92.9, 105.2, 115.8, 116.9, 133.2], "iao_charge": 0.96, "iao_charge_in_the_clean_stack": 0.97}, {"atom": "O77", "bonds_angstrom": {"Ga4": 1.843, "Ga9": 1.853, "Zn38": 2.204}, "bond_angles_degrees": [99.8, 107.9, 128.8], "iao_charge": -0.86, "iao_charge_in_the_clean_stack": -0.79}, {"atom": "Ga9", "bonds_angstrom": {"O258": 1.788, "O247": 1.852, "O77": 1.853, "O237": 1.902}, "bond_angles_degrees": [102.1, 104.1, 108.4, 109.6, 111.3, 121.2], "iao_charge": 1.08, "iao_charge_in_the_clean_stack": 1.06}, {"atom": "O104", "bonds_angstrom": {"Al186": 1.723, "Zn38": 1.841, "Zn24": 2.153}, "bond_angles_degrees": [85.0, 124.8, 138.0], "iao_charge": -1.12, "iao_charge_in_the_clean_stack": -1.06}, {"atom": "Zn24", "bonds_angstrom": {"O203": 1.938, "O255": 1.985, "O237": 2.012, "O104": 2.153}, "bond_angles_degrees": [88.2, 93.8, 94.0, 106.8, 128.4, 153.1], "iao_charge": 1.54, "iao_charge_in_the_clean_stack": 1.56}, {"atom": "O247", "bonds_angstrom": {"Al157": 1.774, "Al186": 1.833, "Ga9": 1.852}, "bond_angles_degrees": [111.2, 113.1, 135.2], "iao_charge": -0.88, "iao_charge_in_the_clean_stack": -0.96}, {"atom": "Zn38", "bonds_angstrom": {"O104": 1.841, "O118": 1.906, "O102": 1.967, "O77": 2.204}, "bond_angles_degrees": [80.2, 89.2, 92.9, 108.4, 114.4, 150.0], "iao_charge": 1.51, "iao_charge_in_the_clean_stack": 1.51}], "new_bonds_angstrom": {"Zn38–O77": 2.2, "O101–Ga274": 1.96, "Al176–O236": 1.91, "Al186–O247": 1.83, "O207–Ga274": 1.9, "O216–Ga274": 1.98, "O256–Ga274": 1.99, "O261–Ga274": 1.95}, "broken_bonds_angstrom": {"Ga3–O77": 2.43, "Ga9–O104": 2.74, "Zn24–O247": 2.49, "Zn38–O269": 3.16, "O101–Al146": 2.86, "Al149–O216": 2.39, "Al176–O256": 2.62, "Al186–O261": 3.07}, "largest_move_of_a_host_atom_angstrom": {"within 5 Å": 0.87, "beyond": 0.7}, "included_correction_for_periodic_images_eV": 1.0, "near_atoms_angstrom": {"O261": [-0.4, -0.27, -1.54], "Ga274": [1.22, -0.91, -0.66], "O207": [1.31, -0.47, 1.19], "O206": [-1.67, -1.39, 0.47], "O210": [-1.4, 1.08, 1.69], "Al164": [-2.11, -0.59, -1.09], "Al192": [0.42, 0.8, -2.69], "O256": [1.02, -2.79, -0.02], "O101": [2.0, -0.02, -2.21], "O262": [2.67, 1.34, -0.12], "Al155": [-0.76, 2.6, 1.29], "Al151": [-2.62, -0.24, 1.45], "O234": [0.6, 2.37, -1.77], "Al167": [-0.75, -2.91, 0.35], "Al147": [2.28, 1.22, 1.59], "Al195": [0.7, -1.5, 2.55], "O218": [0.98, 2.56, 1.36], "O209": [-3.01, 0.67, -0.21], "O216": [3.12, -1.42, -0.57], "Al186": [0.0, -2.97, -2.94], "O104": [-0.02, -1.86, -4.25], "Zn38": [-1.54, -1.17, -5.03], "O255": [2.95, -1.31, -4.46], "O118": [-2.85, 0.21, -5.17], "Zn24": [1.78, -2.86, -4.87], "O247": [0.02, -4.43, -4.05], "Al157": [0.51, 5.11, -3.17], "O77": [-2.26, -3.16, -5.64], "Ga4": [-3.75, -3.56, -4.63], "O203": [3.2, -4.16, -4.65], "Ga9": [-0.65, -4.07, -5.74], "O102": [-1.25, -1.05, -6.97], "O237": [0.86, -3.3, -6.61], "Ga3": [-2.42, -2.18, -7.85], "O258": [-1.06, 5.4, -6.56], "O259": [-4.18, -2.1, -7.36], "O140": [-2.21, -3.88, -8.68], "O88": [-2.0, -1.45, -9.54]}}, "change of HSE06's formation energy in a cell of twice the area, eV": 0.1, "higher_forms_without_the_electronic_search": {"HSE06": [{"eV_higher": 0.18, "net_spin_moment_mu_B": 0, "new_bonds_angstrom": {"Zn38–O77": 2.16, "O70–Al164": 1.92, "O87–Al164": 1.97, "O101–Ga274": 2.06, "O127–Al172": 2.19, "O142–Al166": 1.98, "Al176–O236": 1.91, "Al186–O247": 1.82, "O206–Ga274": 2.07, "O207–Ga274": 1.9, "O256–Ga274": 1.96, "O261–Ga274": 1.89}, "broken_bonds_angstrom": {"Ga3–O77": 2.42, "Ga9–O104": 2.7, "In22–O96": 2.72, "Zn24–O247": 2.59, "Zn38–O269": 3.33, "Zn63–O142": 3.4, "O101–Al146": 3.23, "Al147–O229": 2.42, "Al149–O257": 2.93, "Al164–O206": 3.08, "Al168–O222": 2.37, "Al176–O256": 2.62, "Al186–O261": 3.04}}], "r²SCAN": [{"eV_higher": 0.16, "net_spin_moment_mu_B": 0, "new_bonds_angstrom": {"Zn34–O143": 2.18, "O101–Ga274": 1.85, "Al176–O236": 1.81, "O207–Ga274": 1.82, "O216–Ga274": 1.88, "O256–Ga274": 1.94}, "broken_bonds_angstrom": {"Zn34–O222": 2.46, "Zn38–O269": 2.96, "O101–Al146": 3.06, "Al147–O229": 2.59, "Al149–O216": 2.42, "Al170–O236": 2.49, "Al176–O207": 2.83, "Al176–O256": 2.92}}, {"eV_higher": 0.71, "net_spin_moment_mu_B": 0, "new_bonds_angstrom": {"Zn38–O77": 2.15, "O70–Al164": 1.82, "O87–Al164": 1.91, "O127–Al172": 2.24, "O142–Al166": 1.94, "O206–Ga274": 1.85, "O207–Ga274": 1.83, "O210–Ga274": 1.85, "O261–Ga274": 1.9}, "broken_bonds_angstrom": {"Ga3–O77": 2.4, "Ga9–O104": 3.05, "Zn38–O269": 3.24, "Al164–O206": 3.07, "Al165–O210": 2.29, "Al173–O201": 2.57}}]}}, {"charge": "+2", "formation_energy_eV": {"HSE06": -3.6, "HISS": -4.67, "r²SCAN": -2.02}, "in_HSE06": {"net_spin_moment_mu_B": 1, "atoms": [{"atom": "Ga274", "bonds_angstrom": {"O206": 1.873, "O207": 1.882, "O210": 2.03}, "bond_angles_degrees": [83.3, 98.5, 104.5], "iao_charge": 0.84}, {"atom": "Zn63", "bonds_angstrom": {"O96": 1.883, "O258": 1.905, "O202": 1.93, "O128": 2.121}, "bond_angles_degrees": [88.3, 89.5, 101.7, 117.2, 123.2, 133.9], "iao_charge": 1.51, "iao_charge_in_the_clean_stack": 1.51}, {"atom": "O142", "bonds_angstrom": {"Zn48": 1.952, "Zn62": 1.954, "Al166": 1.982, "Zn45": 2.14}, "bond_angles_degrees": [91.5, 97.4, 105.0, 107.3, 123.7, 127.7], "iao_charge": -1.22, "iao_charge_in_the_clean_stack": -1.35}, {"atom": "Al164", "bonds_angstrom": {"O252": 1.805, "O209": 1.806, "O70": 1.833, "O261": 1.883, "O87": 2.007}, "iao_charge": 1.28, "iao_charge_in_the_clean_stack": 1.35}, {"atom": "O206", "bonds_angstrom": {"Al151": 1.803, "Al167": 1.843, "Ga274": 1.873}, "bond_angles_degrees": [98.0, 110.8, 148.9], "iao_charge": -0.84, "iao_charge_in_the_clean_stack": -0.91}], "new_bonds_angstrom": {"O70–Al164": 1.83, "O87–Al164": 2.01, "O142–Al166": 1.98, "O206–Ga274": 1.87, "O207–Ga274": 1.88, "O210–Ga274": 2.03}, "broken_bonds_angstrom": {"Zn63–O142": 3.39, "Al164–O206": 2.98}, "largest_move_of_a_host_atom_angstrom": {"within 5 Å": 0.83, "beyond": 0.94}, "hirshfeld_spins": {"Ga274": 0.48, "O261": 0.08}, "hyperfine_couplings_MHz": [{"atom": "Ga274", "isotope": "Ga-69", "isotropic": 5449.5, "principal_values": [5362.7, 5365.7, 5620.1]}, {"atom": "O261", "isotope": "O-17", "isotropic": -74.2, "principal_values": [-100.0, -61.3, -61.2]}, {"atom": "O207", "isotope": "O-17", "isotropic": -59.8, "principal_values": [-80.6, -49.6, -49.1]}, {"atom": "O210", "isotope": "O-17", "isotropic": -57.8, "principal_values": [-77.0, -48.2, -48.1]}], "localised_orbitals": [{"eV": 0.87, "spin": "up", "filling": 1.0, "share_on_the_near_atoms": 0.91, "largest_shares": {"Ga274": 0.47, "O261": 0.1}}, {"eV": 3.07, "spin": "down", "filling": 0.0, "share_on_the_near_atoms": 0.82, "largest_shares": {"Ga274": 0.43, "O261": 0.08}}], "included_correction_for_periodic_images_eV": 0.46, "near_atoms_angstrom": {"Ga274": [-0.1, 0.02, 0.27], "O207": [1.3, -0.62, 1.34], "O206": [-1.34, -1.35, 0.59], "O210": [-1.28, 1.07, 1.55], "O261": [-0.65, -0.54, -2.18], "Al192": [0.47, 0.77, -2.71], "O262": [2.61, 1.28, -0.15], "O234": [0.58, 2.3, -1.74], "Al151": [-2.66, -0.33, 1.29], "Al164": [-2.44, -0.06, -1.86], "O218": [1.0, 2.54, 1.41], "Al167": [-0.55, -3.0, 0.4], "Al155": [-0.72, 2.71, 1.28], "O209": [-3.0, 0.66, -0.3], "Al147": [2.41, 1.13, 1.6], "O256": [1.36, -2.97, 0.18], "Al195": [0.79, -1.7, 2.7], "O87": [-1.78, 1.65, -2.69], "O252": [-3.3, -1.64, -1.9], "O70": [-3.93, 0.52, -2.75], "Al166": [-3.05, 1.52, -4.12], "Zn48": [0.1, 2.65, -5.04], "O142": [-1.81, 2.41, -5.38], "Zn45": [-1.91, 0.96, -6.95], "O96": [1.19, 2.87, -6.66], "Zn62": [-3.13, 3.79, -5.78], "O258": [-1.07, 5.31, -6.57], "Zn63": [0.15, 4.19, -7.51], "O202": [1.47, 5.06, -8.62], "O128": [-1.2, 4.18, -9.14]}}, "change of HSE06's formation energy in a cell of twice the area, eV": 0.13, "higher_forms_without_the_electronic_search": {"r²SCAN": [{"eV_higher": 0.17, "net_spin_moment_mu_B": 1, "new_bonds_angstrom": {"Zn34–O143": 2.24, "O101–Ga274": 2.01, "Al176–O236": 2.05, "O207–Ga274": 1.92, "O216–Ga274": 1.96, "O262–Ga274": 2.14}, "broken_bonds_angstrom": {"O101–Al146": 2.62}}]}}, {"charge": "+1", "formation_energy_eV": {"HSE06": -1.58, "HISS": -2.03, "r²SCAN": -0.84}, "in_HSE06": {"net_spin_moment_mu_B": 0, "atoms": [{"atom": "Ga274", "bonds_angstrom": {"O206": 1.957, "O207": 1.963, "Al192": 2.731}, "bond_angles_degrees": [93.0, 123.6, 128.5], "iao_charge": 0.56}, {"atom": "Zn63", "bonds_angstrom": {"O96": 1.882, "O258": 1.893, "O202": 1.934, "O128": 2.154}, "bond_angles_degrees": [87.9, 88.2, 101.0, 118.7, 125.7, 131.3], "iao_charge": 1.51, "iao_charge_in_the_clean_stack": 1.51}, {"atom": "O142", "bonds_angstrom": {"Zn62": 1.95, "Zn48": 1.961, "Al166": 1.985, "Zn45": 2.156}, "bond_angles_degrees": [91.4, 96.2, 105.5, 107.4, 123.3, 128.2], "iao_charge": -1.23, "iao_charge_in_the_clean_stack": -1.35}, {"atom": "Al164", "bonds_angstrom": {"O209": 1.809, "O252": 1.812, "O70": 1.827, "O261": 1.854, "O87": 2.033}, "iao_charge": 1.28, "iao_charge_in_the_clean_stack": 1.35}, {"atom": "O206", "bonds_angstrom": {"Al151": 1.783, "Al167": 1.812, "Ga274": 1.957}, "bond_angles_degrees": [101.9, 107.8, 148.9], "iao_charge": -0.86, "iao_charge_in_the_clean_stack": -0.91}], "new_bonds_angstrom": {"O70–Al164": 1.83, "O87–Al164": 2.03, "O142–Al166": 1.99, "Al192–Ga274": 2.73, "O206–Ga274": 1.96, "O207–Ga274": 1.96}, "broken_bonds_angstrom": {"Zn63–O142": 3.38, "Al164–O206": 2.98}, "largest_move_of_a_host_atom_angstrom": {"within 5 Å": 0.84, "beyond": 0.93}, "localised_orbitals": [{"eV": 1.07, "spin": "both", "filling": 1.0, "share_on_the_near_atoms": 0.88, "largest_shares": {"Ga274": 0.44, "O261": 0.09, "O206": 0.07, "O234": 0.07}}], "included_correction_for_periodic_images_eV": 0.11, "near_atoms_angstrom": {"Ga274": [0.0, 0.0, 0.0], "O206": [-1.32, -1.33, 0.56], "O207": [1.32, -0.6, 1.32], "O210": [-1.39, 1.09, 1.58], "Al192": [0.41, 0.72, -2.6], "O261": [-0.84, -0.65, -2.61], "Al151": [-2.6, -0.31, 1.26], "O262": [2.64, 1.31, -0.16], "Al155": [-0.74, 2.66, 1.29], "Al167": [-0.56, -2.97, 0.39], "O218": [0.99, 2.52, 1.41], "Al147": [2.37, 1.13, 1.58], "O234": [0.63, 2.39, -1.83], "O209": [-3.0, 0.64, -0.33], "Al164": [-2.45, -0.09, -1.89], "Al195": [0.78, -1.65, 2.66], "O256": [1.35, -2.96, 0.18], "O87": [-1.77, 1.67, -2.66], "O252": [-3.37, -1.65, -1.86], "O70": [-3.93, 0.51, -2.79], "Al166": [-3.02, 1.52, -4.12], "Zn48": [0.14, 2.64, -5.01], "O142": [-1.78, 2.42, -5.37], "Zn45": [-1.9, 0.94, -6.93], "O96": [1.21, 2.87, -6.67], "Zn62": [-3.1, 3.8, -5.77], "O258": [-1.06, 5.34, -6.56], "Zn63": [0.18, 4.23, -7.46], "O202": [1.48, 5.05, -8.63], "O128": [-1.19, 4.19, -9.12]}}, "change of HSE06's formation energy in a cell of twice the area, eV": 0.08, "higher_forms_without_the_electronic_search": {"r²SCAN": [{"eV_higher": 0.52, "net_spin_moment_mu_B": 0, "new_bonds_angstrom": {"Al176–O236": 2.27, "Al192–Ga274": 2.56, "O207–Ga274": 1.91, "O216–Ga274": 2.18, "O262–Ga274": 2.25}}]}}], "charges_tried_and_not_held": {"r²SCAN": {"0": "an electron lay in the stack's own empty states, wholly or in part"}}, "agreement_of_the_functionals": {"formation_energies_of_one_sign": "3 of 3"}, "run_times": ["r²SCAN relaxation in our DFT code, 23 runs (273 to 274 atoms): 41 to 1,167 s each on 16 vCPUs (AMD EPYC, Intel Xeon, Intel Xeon 6975P-C).", "search of the defect's forms with the learned potential PET-MAD, 2 runs (274 atoms): 393 to 516 s each on 16 vCPUs (AMD EPYC).", "r²SCAN single point with a search for lower states in our DFT code, 4 runs (273 to 274 atoms): 156 to 199 s each on 16 vCPUs (AMD EPYC).", "r²SCAN rough single points on the proposed forms in our DFT code, 4 runs (274 atoms): 91 to 145 s each on 16 vCPUs (AMD EPYC, Intel Xeon).", "relaxations with a learned potential, and not DFT, 6 runs (274 atoms): 10 to 22 s each on one shared H100.", "r²SCAN relaxation in our DFT code, 3 runs (273 to 274 atoms): 12 to 21 s each on one H100.", "HSE06 relaxation in our DFT code (273 atoms): 400 s on 16 vCPUs (AMD EPYC).", "HSE06 single point with a search for lower states in our DFT code (273 atoms): 607 s on 32 vCPUs (AMD EPYC).", "HSE06 relaxation in our DFT code, 7 runs (274 to 547 atoms): 18 to 92 s each on one H100.", "HSE06 single point with a search for lower states in our DFT code, 5 runs (274 atoms): 38 to 54 s each on one H100.", "HISS single point with a search for lower states in our DFT code, 3 runs (274 atoms): 63 to 85 s each on one H100.", "HISS single point with a search for lower states in our DFT code (273 atoms): 625 s on 32 vCPUs (AMD EPYC).", "TASK single point with a search for lower states in our DFT code, 3 runs (274 atoms): 14 to 17 s each on one H100.", "TASK single point with a search for lower states in our DFT code (273 atoms): 135 s on 16 vCPUs (AMD EPYC).", "HSE06 relaxation in our DFT code (546 atoms): 30 s on one H200."]}